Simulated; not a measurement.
{"formula": "C6H5ClN2O", "space_group": "P2_1/c", "property": "electric field gradients and quadrupole couplings", "method": {"name": "r²SCAN+rVV10", "program": "dft", "known_error": "In our tests on 74 crystals, 83 quadrupole couplings of various elements lay typically 10% from the measured ones, and within 25% four times in five, though small ones can be far off."}, "notes": ["The gradients are for atoms at rest. Vzz is the tensor's principal value of largest size. A coupling is the size of eQVzz/h, for the isotope's tabulated quadrupole moment Q (Stone, IAEA, INDC(NDS)-0833, 2021). A site's number counts its element's sites in the structure's order.", "Our tests had no ²H, and no ¹⁴N in a molecule. Where water or a CH₃, NH₃ or NH₄ group turns, a measured coupling is an average, and can be far smaller.", "The remaining notes are on the crystal's structure and ground state.", "In a crystal of molecules, the gap in r²SCAN+rVV10 was typically 35 to 45% narrower than by G₀W₀ in our tests."], "structure": {"cell": {"a": 6.954, "b": 13.51, "c": 9.59, "beta": 135.68}, "sites": [["C", "4e", 0.0165, 0.1239, 0.1947], ["C", "4e", 0.0403, 0.5237, 0.3221], ["C", "4e", 0.149, 0.5431, 0.7232], ["C", "4e", 0.2572, 0.1546, 0.2535], ["C", "4e", 0.3218, 0.2371, 0.7778], ["C", "4e", 0.4336, 0.0803, 0.2976], ["H", "4e", 0.1129, 0.6223, 0.7117], ["H", "4e", 0.1262, 0.6786, 0.3392], ["H", "4e", 0.2255, 0.497, 0.3683], ["H", "4e", 0.3473, 0.2445, 0.5773], ["H", "4e", 0.4164, 0.128, 0.6858], ["O", "4e", 0.3344, 0.1875, 0.893], ["N", "4e", 0.3569, 0.2003, 0.6685], ["N", "4e", 0.3838, 0.5152, 0.7838], ["Cl", "4e", 0.2509, 0.611, 0.1122]], "relaxed_in": "r²SCAN+rVV10", "starting_structure": "a measured one from the Crystallography Open Database"}, "values": {"sites": {"C1": {"Vzz_1e21_V_per_m2": 3.75, "asymmetry": 0.16}, "C2": {"Vzz_1e21_V_per_m2": 3.16, "asymmetry": 0.08}, "C3": {"Vzz_1e21_V_per_m2": 3.04, "asymmetry": 0.78}, "C4": {"Vzz_1e21_V_per_m2": 1.93, "asymmetry": 0.44}, "C5": {"Vzz_1e21_V_per_m2": 3.41, "asymmetry": 0.16}, "C6": {"Vzz_1e21_V_per_m2": -2.53, "asymmetry": 0.49}, "H1": {"Vzz_1e21_V_per_m2": 2.79, "asymmetry": 0.06, "isotope": "2H", "quadrupole_coupling_size_MHz": 0.193, "highest_NQR_line_MHz": 0.148}, "H2": {"Vzz_1e21_V_per_m2": 2.81, "asymmetry": 0.04, "isotope": "2H", "quadrupole_coupling_size_MHz": 0.194, "highest_NQR_line_MHz": 0.148}, "H3": {"Vzz_1e21_V_per_m2": 2.86, "asymmetry": 0.04, "isotope": "2H", "quadrupole_coupling_size_MHz": 0.198, "highest_NQR_line_MHz": 0.15}, "H4": {"Vzz_1e21_V_per_m2": 3.04, "asymmetry": 0.19, "isotope": "2H", "quadrupole_coupling_size_MHz": 0.21, "highest_NQR_line_MHz": 0.168}, "H5": {"Vzz_1e21_V_per_m2": 2.92, "asymmetry": 0.16, "isotope": "2H", "quadrupole_coupling_size_MHz": 0.202, "highest_NQR_line_MHz": 0.159}, "O": {"Vzz_1e21_V_per_m2": -14.1, "asymmetry": 0.39, "isotope": "17O", "quadrupole_coupling_size_MHz": 8.71, "highest_NQR_line_MHz": 2.54}, "N1": {"Vzz_1e21_V_per_m2": -5.71, "asymmetry": 0.39, "isotope": "14N", "quadrupole_coupling_size_MHz": 2.82, "highest_NQR_line_MHz": 2.39}, "N2": {"Vzz_1e21_V_per_m2": -8.86, "asymmetry": 0.13, "isotope": "14N", "quadrupole_coupling_size_MHz": 4.38, "highest_NQR_line_MHz": 3.42}, "Cl": {"Vzz_1e21_V_per_m2": 35.0, "asymmetry": 0.16, "Vzz_axis": "towards a neighbouring C", "isotope": "35Cl", "quadrupole_coupling_size_MHz": 69.2, "highest_NQR_line_MHz": 34.8}}}, "ground_state": {"method": "r²SCAN+rVV10", "program": "dft", "energy_above_hull_meV_per_atom": 268, "magnetic_order": "none"}, "notes_on_the_results": {"notes": ["By Löwdin's projections, Cl's p orbital along the axis of Vzz holds 1.27 electrons, and the two across it 1.93 each on average. These counts move charge from anions to cations, so they compare only between sites with like neighbours, and to about 0.03 electron. In our tests such counts followed large changes of a gradient, but not always those of about 10%.", "The remaining notes are on the crystal's structure and ground state.", "Its volume ends 7% smaller than in the measured structure from which it began. The calculation leaves out thermal and zero-point expansion."]}, "run_times": {"this_property": ["r²SCAN+rVV10 single point with electric field gradients (60 atoms, 64 k-points): 16 s on 16 vCPUs (AMD EPYC).", "r²SCAN+rVV10 single point (60 atoms, 64 k-points): 32 s on 16 vCPUs (AMD EPYC).", "Together these used 13 vCPU-minutes."]}}